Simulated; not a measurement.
{"formula": "Gd4IrCd", "space_group": "F-43m", "property": "magnetic moments under pressure", "method": {"name": "r²SCAN, from cells of slightly less and more volume with the shape and atoms relaxed, at 0 K", "program": "dft", "known_error": "In our tests of r²SCAN on three strongly magnetic metals, the net moment's fall with pressure was within 12% of the measured one in two of them, but three times too small in YFe₂, and in 29 crystals whose d ln m/d ln V was 1 or more, another meta-GGA found no magnetic order in half, and typically differed by a factor of two in the rest."}, "notes": ["The values leave out spin–orbit coupling.", "The remaining notes are on the crystal's structure and ground state.", "r²SCAN can choose the wrong magnetic order in a metal."], "caution": "The crystal's structure or ground state is in some doubt; see the notes after the results.", "values": {"log_moment_slope_with_log_volume": 0.09, "hydrostatic_bulk_modulus_GPa": 61.2}, "structure": {"cell": {"a": 13.733}, "sites": [["Gd", "16e", 0.098, 0.098, 0.098], ["Gd", "24f", 0.3115, 0, 0], ["Gd", "24g", 0.5594, 0.25, 0.25], ["Ir", "16e", 0.8911, 0.8911, 0.8911], ["Cd", "16e", 0.3295, 0.3295, 0.3295]], "relaxed_in": "r²SCAN", "starting_structure": "a calculated one from the Open Quantum Materials Database"}, "ground_state": {"method": "r²SCAN", "program": "dft", "energy_above_hull_meV_per_atom": 0, "magnetic_order": "ferrimagnetic", "kind_of_order_is_decided_in_this_method": false}, "notes_on_the_results": {"notes": ["With 2% less and more volume (steps of 0.02 in ln V), and the shape and atoms relaxed, in the same magnetic order, the pressure changes by +1.27 and −1.17 GPa, which is a bulk modulus of 61.2 GPa.", "The integral of the spin density's size, which is 5.14 μB per atom, changes by −0.19% when squeezed and by +0.19% when stretched, so d ln m/d ln V is 0.09. The net moment changes by −0.011 and +0.013 μB per formula unit.", "The remaining notes are on the crystal's structure and ground state.", "The magnetic order is undecided, since the lowest states are too close to rank with confidence.", "In its magnetic order, a distortion strains the crystal by up to 0.7% and shifts atoms by up to 0.05 Å, which is averaged out in the structure that is given."]}, "run_times": {"this_property": ["r²SCAN relaxation in a fixed cell, 5 runs (24 atoms, 5×5×5 k-mesh, spin-polarised): from 2.5 min (1 step) to 15 min (5 steps) on 16 vCPUs, summing to 30 min."]}}